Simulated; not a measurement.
{"title": "On fluorinated monoclinic HfO₂(-111), with 18.3 F per nm², one Hf atom takes 1 TMEDA", "sort": "ligand addition", "process": "A model of a step in thermal atomic layer etching. Materials and reagents are varied systematically, so this pair needn't be a known or workable etch.", "surface": "fluorinated monoclinic HfO₂(-111), with 18.3 F per nm². The reacting atom is one of the top Hf atoms, chosen for its bonds to F. As prepared it has 5 F and 3 O as neighbours, of which 1 F is terminal. But the starting surface here is a rebuilt form that a search found, 1.19 eV below the prepared one in r²SCAN+rVV10, in which the Hf atom has already come out onto the surface, 6.3 Å from its site, and has 6 F as neighbours. An O and an F have also traded sites 8 Å from that atom, which gives 0.2 eV of that gain.", "notation": "Each energy is that of its equation's right side less the left, so it's negative where energy is released. What isn't in square brackets is a gas. TMEDA is tetramethylethylenediamine.", "series": [{"series": "On fluorides and fluorinated surfaces, a metal atom takes 1 TMEDA", "what_changes": "the surface", "here": "fluorinated monoclinic HfO₂(-111), with 18.3 F per nm²"}, {"series": "On surfaces of HfO₂ that end in a halide, a metal atom takes 1 TMEDA", "what_changes": "the face or the site", "here": "fluorinated monoclinic HfO₂(-111), with 18.3 F per nm²"}, {"series": "On fluorinated monoclinic HfO₂(-111), with 18.3 F per nm², one Hf atom takes 1 of a neutral base", "what_changes": "the ligand", "here": "TMEDA"}], "method": {"slab": "The slab was cut from the bulk crystal, with 3 trilayers, of which the lowest is held. Some of the top layer's O were each exchanged for two F, at places that were sought with the learned potential PET-MAD and ranked in r²SCAN+rVV10. That layer is an oxyfluoride, with about a quarter of the F below the surface. Its back has the same ending, which is held too. For this record DFT relaxed all but the 48 held atoms of the slab's 132 (Hf₃₆O₄₈F₄₈), in a periodic cell of 11.87 by 12.09 Å at 114° (1.31 nm²) that is 30 Å high.", "dft": "Plane-wave PAW DFT in our DFT code, with a cutoff of 570 eV (around which the plane waves fade out), the Γ point alone, Gaussian smearing of 0.02 eV and a dipole correction. Each gas is one molecule in a box, at the same cutoff. Structures were converged on r²SCAN+rVV10's own forces, to 0.03 eV/Å unless a doubt says otherwise, by our optimiser, in which a learned potential only chooses the next point. Each energy is then a single point with a search for lower electronic states, magnetic ones included. The values in HSE06-D3(BJ), rev-vdW-DF2, RPBE and ωB97M-V are such single points on r²SCAN+rVV10's structures, and not those methods' own minima or saddles. RPBE has no dispersion term, so can put a state that dispersion binds, as it does a large adsorbed molecule, far too high.", "search": "Each changed surface was searched with the potential PET-MAD-S 1.6, learned from r²SCAN without spin, with D3(BJ) added, in 624 to 816 relaxations from random starts, short hot dynamics, ligands placed anew and hops of anions. Only forms in which every ligand is whole and bonded to the reacting atom, and no other metal atom has moved by over 1.6 Å, were counted. Those counts include a deeper search, from new starts and with more moves of anions, for the starting surface, the surface with 1 TMEDA on its Hf atom and the surface without its Hf atom and 4 F. The prepared surface stays the start unless DFT puts another form over 0.1 eV lower. A further search began from a form of the state before that DFT had relaxed. More starts were then made from these states' forms and their relatives' (with other ligands, or more or fewer, on this slab or a like one), and most were first relaxed and ranked with a second learned potential. Such a start led DFT to the given form of [the starting surface], [the surface with 1 TMEDA on its Hf atom] and [the surface without its Hf atom and 4 F]. This record's counts and times leave out that ranking, and the starts that weren't kept. Molecules' shapes and spins were searched with the learned potential OrbMol-v2. DFT relaxed the lowest one or few of each, and its own lowest is given. A lower form may exist."}, "known_errors": ["This sort of step hasn't been checked against measurements on surfaces.", "A search with twice the effort and another seed led DFT to a form of one of the changed surfaces over 0.1 eV lower in 11 of 46 repeated cases (by up to 1.33 eV). Those repeats were made without any deeper search. On halides, slabs with 1.5 to 2.1 times the atoms changed 12 cases' energies by 0.076 eV on average (2.1% of their mean size), and by at most 0.22. VASP, on the same structures and where it found the same total moments, changed 26 cases' energies by 0.035 eV on average (1.3% of their mean size), and by at most 0.18. A finer k-mesh changed 24 cases' energies by 0.007 eV on average (0.2% of their mean size), and by at most 0.08.", "With two or more ligands on the atom, one search alone can miss a far lower form. ", "Molecules and crystals passed our check of the changes between like cases, against measured or tabulated enthalpies, which include the vibrations that these energies lack. r²SCAN+rVV10's mean errors, with their shares of the enthalpies' mean size, were 0.17 eV (5%) for 19 sublimations of halides, 0.10 eV (9%) for 13 gaseous dimers and adducts, 0.31 eV (33%) for 9 gas reactions that each exchange two to four F for Cl (half of it from InF₃ alone) and 0.33 eV (35%) for 4 reactions that form gaseous acetylacetonates. In the first two groups its values mostly lie above the enthalpies. On r²SCAN+rVV10's structures the four shares were 4, 8, 50 and 52% in HSE06-D3(BJ); 11, 10, 39 and 46% in rev-vdW-DF2; 43, 42, 41 and 53% in RPBE; 4, 5, 35 and 24% in ωB97M-V.", "Energies are electronic ones, extrapolated to no smearing, with no zero-point, thermal or entropy terms and no spin–orbit coupling. They hold for this slab and coverage, and the slab's size wasn't varied for this case.", "These are differences between minima. No barrier was calculated, nor any decomposition of the ligands, and each gas is the one written molecule, though some would condense or form larger ones."], "doubts": ["Some of these results are doubtful; see the notes after them."], "values": [{"quantity": "energy to take up the last ligand", "definition": "[the starting surface] + TMEDA → [the surface with 1 TMEDA on its Hf atom]", "eV": {"r²SCAN+rVV10": -3.06, "HSE06-D3(BJ)": -2.7, "rev-vdW-DF2": -2.37, "ωB97M-V": -3.18}}, {"quantity": "energy for the atom to leave with its ligands", "definition": "[the surface with 1 TMEDA on its Hf atom] → [the surface without its Hf atom and 4 F] + HfF₄(TMEDA)", "eV": {"r²SCAN+rVV10": 3.68, "HSE06-D3(BJ)": 3.36, "rev-vdW-DF2": 2.71, "ωB97M-V": 3.85}}, {"quantity": "energy for the atom to leave as its plain halide", "definition": "[the starting surface] → [the surface without its Hf atom and 4 F] + HfF₄", "eV": {"r²SCAN+rVV10": 2.78, "HSE06-D3(BJ)": 2.59, "rev-vdW-DF2": 2.19, "RPBE": 1.03, "ωB97M-V": 2.87}, "agreement": "The 4 methods with dispersion agree on the sign, and span 0.68 eV, or 24% of r²SCAN+rVV10's value. RPBE, without dispersion, has the same sign as r²SCAN+rVV10."}, {"quantity": "energy of the whole removal from this site", "definition": "[the starting surface] + TMEDA → [the surface without its Hf atom and 4 F] + HfF₄(TMEDA)", "eV": {"r²SCAN+rVV10": 0.62, "HSE06-D3(BJ)": 0.66, "rev-vdW-DF2": 0.34, "RPBE": 0.04, "ωB97M-V": 0.67}, "agreement": "The 4 methods with dispersion agree on the sign, and span 0.33 eV, or 53% of r²SCAN+rVV10's value. RPBE, without dispersion, has the same sign as r²SCAN+rVV10."}], "notes": ["With 1 TMEDA, 1 of the surface's own O has changed site. That state's energy includes this, on which the methods can differ much.", "With 1 TMEDA, the Hf atom has moved 6.4 Å from its place in the rebuilt surface."], "states": {"about": "All of these are r²SCAN+rVV10's, unless a key names another method. An atom's number is its place in the cell, and a bonded neighbour is any atom within about 1.3 times the sum of the covalent radii. A slab's gap and edges are those of the whole thin slab at its k-points, surface states and underside included, so they aren't the material's own. Where a molecule has no bound empty level, its LUMO is a state of its box. The dipole is the whole cell's, and is positive where its positive end is on top. Numbers differ from state to state. Positions are those of the reacting atom, its ligands and their bonded neighbours, or of the atoms around a vacancy, with the vacuum along +z.", "each": [{"state": "the starting surface", "formula": "Hf₃₆O₄₈F₄₈", "other_starts_relaxed_by_dft_lie_higher_by_eV": [0.22, 0.35, 0.62, 0.67, 0.68, 0.76, 0.77, 0.9, 1.19], "bonded_neighbours_Å": {"Hf112": "F127 1.88, F131 1.89, F95 1.89, F125 2.19, F130 2.20, F128 2.22"}, "bonds_that_tie_it_to_the_surface_Å": {"Hf112": [2.19, 2.2, 2.22]}, "bader_charges_e": {"Hf112": 2.85}, "gap_eV": {"r²SCAN+rVV10": 5.09, "HSE06-D3(BJ)": 6.27}, "band_edges_from_the_vacuum_eV": {"r²SCAN+rVV10": {"highest_filled": -9.91, "lowest_empty": -4.83}, "HSE06-D3(BJ)": {"highest_filled": -10.78, "lowest_empty": -4.51}}, "dipole_e_Å": -0.24, "positions_Å": "F95 0.26 -3.77 18.75; Hf112 -0.50 -2.18 18.07; F125 -1.22 -0.74 16.59; F127 -1.98 -1.86 19.19; F128 0.85 -2.43 16.33; F130 -1.84 -3.41 16.84; F131 0.70 -0.86 18.68"}, {"state": "the surface with 1 TMEDA on its Hf atom", "formula": "Hf₃₆C₆H₁₆N₂O₄₈F₄₈", "other_starts_relaxed_by_dft_lie_higher_by_eV": [0.35, 0.48, 0.82, 1.42, 1.42, 1.82, 1.91, 1.92, 2.03], "bonded_neighbours_Å": {"Hf112": "F100 1.91, F132 2.07, F127 2.07, F124 2.09, F122 2.13, N133 2.39, N138 2.44"}, "bonds_that_tie_it_to_the_surface_Å": {"Hf112": [2.07, 2.07, 2.09, 2.13]}, "ligands'_bonds_to_metal_atoms_Å": ["TMEDA: N133–Hf112 2.39, N138–Hf112 2.44"], "rise_from_its_starting_place_Å": -0.6, "bader_charges_e": {"Hf112": 2.81, "N133": -1.09, "N138": -1.08, "sum over the ligands": 0.3}, "gap_eV": {"r²SCAN+rVV10": 5.1, "HSE06-D3(BJ)": 6.16}, "band_edges_from_the_vacuum_eV": {"r²SCAN+rVV10": {"highest_filled": -7.37, "lowest_empty": -2.27}, "HSE06-D3(BJ)": {"highest_filled": -8.1, "lowest_empty": -1.94}}, "dipole_e_Å": 1.59, "positions_Å": "F100 -6.37 2.35 19.09; Hf112 -5.55 1.74 17.47; F122 -4.37 3.04 16.26; F124 -6.85 3.17 16.67; F127 -4.20 0.67 16.32; F132 -7.04 0.37 17.03; N133 -3.68 2.50 18.73; C134 -2.34 2.40 18.08; C135 -3.90 3.93 19.06; C136 -3.67 1.71 19.99; C137 -3.73 0.24 19.66; N138 -5.00 -0.11 18.96; C139 -6.09 -0.28 19.95; C140 -4.78 -1.44 18.33; H141 -2.30 3.08 17.24; H142 -2.15 1.39 17.72; H143 -1.57 2.68 18.80; H144 -4.85 4.04 19.58; H145 -3.09 4.29 19.70; H146 -3.91 4.52 18.15; H147 -2.76 1.93 20.56; H148 -4.53 2.02 20.58; H149 -3.65 -0.36 20.58; H150 -2.91 -0.05 19.01; H151 -5.86 -1.14 20.60; H152 -7.02 -0.47 19.42; H153 -6.21 0.62 20.55; H154 -4.44 -2.15 19.10; H155 -4.02 -1.38 17.57; H156 -5.71 -1.81 17.91"}, {"state": "TMEDA", "formula": "C₆H₁₆N₂", "bader_charges_e": {"N6": -1.03}}, {"state": "the surface without its Hf atom and 4 F", "formula": "Hf₃₅O₄₈F₄₄", "other_starts_relaxed_by_dft_lie_higher_by_eV": [0.29, 0.32, 0.35, 0.35, 0.69, 0.93, 1.0, 1.0, 1.02, 1.18], "bonded_neighbours_Å": {"F124": "Hf105 1.89", "F126": "Hf111 1.89", "F121": "Hf103 1.89", "Hf105": "F124 1.89, F100 2.22, O93 2.11, O110 2.14, O88 2.18, O86 2.21, O80 2.23", "F123": "Hf106 1.90", "Hf112": "F127 1.87, F116 2.10, F99 2.22, F113 2.43, O85 2.05, O110 2.12, O88 2.14", "Hf106": "F123 1.90, F119 2.18, O89 2.10, O108 2.12, O85 2.14, O91 2.23, O79 2.27"}, "gap_eV": {"r²SCAN+rVV10": 5.04, "HSE06-D3(BJ)": 6.23}, "dipole_e_Å": -0.01, "positions_Å": "Hf105 -3.50 9.35 14.50; Hf106 2.61 13.06 14.53; Hf112 -0.61 10.79 15.18; F121 -6.46 10.78 16.63; F123 2.82 12.85 16.41; F124 -3.72 9.42 16.38; F126 -7.11 7.24 16.94"}, {"state": "HfF₄(TMEDA)", "formula": "HfC₆H₁₆N₂F₄", "bonded_neighbours_Å": {"Hf1": "F4 1.92, F5 1.92, F3 1.96, F2 1.96, N11 2.43, N6 2.43"}, "bader_charges_e": {"Hf1": 2.78, "F2": -0.75, "F3": -0.75, "F4": -0.73, "F5": -0.73, "N6": -1.08, "N11": -1.08}, "homo_lumo_gap_eV": {"r²SCAN+rVV10": 6.84, "HSE06-D3(BJ)": 7.27}, "positions_Å": "Hf1 10.24 7.37 10.01; F2 8.82 6.37 9.11; F3 11.06 9.00 10.69; F4 10.24 6.36 11.64; F5 11.71 6.80 8.91; N6 9.62 8.89 8.21; C7 10.57 10.01 8.09; C8 9.60 8.16 6.93; C9 8.26 9.38 8.53; C10 8.13 9.75 9.99; N11 8.31 8.57 10.87; C12 7.10 7.73 10.89; C13 8.59 9.02 12.25; H14 11.57 9.61 7.93; H15 10.29 10.65 7.25; H16 10.60 10.59 9.01; H17 10.61 7.80 6.71; H18 9.28 8.83 6.12; H19 8.93 7.31 7.01; H20 7.57 8.58 8.27; H21 8.02 10.25 7.90; H22 7.14 10.20 10.17; H23 8.89 10.48 10.27; H24 7.29 6.85 11.50; H25 6.26 8.29 11.33; H26 6.85 7.40 9.89; H27 7.74 9.61 12.63; H28 8.73 8.15 12.88; H29 9.49 9.62 12.26"}, {"state": "HfF₄", "formula": "HfF₄", "bonded_neighbours_Å": {"Hf1": "F5 1.89, F2 1.89, F4 1.89, F3 1.89"}, "bader_charges_e": {"Hf1": 2.78, "F5": -0.69}}]}, "notes_on_the_results": {"doubts": ["In the surface with 1 TMEDA on its Hf atom, 4 atoms that lay over 6 Å from the site have moved by over 0.9 Å, so its energy includes a wider rearrangement, and may depend on the cell."]}, "run_times": ["r²SCAN+rVV10 relaxation in our DFT code, with the learned potential PET-MAD choosing the steps, 36 runs (127 to 156 atoms): 49 to 362 s each on 16 vCPUs (AMD EPYC, AMD EPYC 9755, Intel Xeon).", "r²SCAN+rVV10 single point in our DFT code, with a search for lower electronic states, 36 runs (127 to 156 atoms): 107 to 548 s each on 16 vCPUs (AMD EPYC, AMD EPYC 9755, Intel Xeon).", "search for low forms with the learned potential PET-MAD and D3(BJ), 9 runs (127 to 156 atoms): 1,035 to 7,821 s each on 16 vCPUs (AMD EPYC, Intel Xeon).", "search for low forms with the learned potential PET-MAD and D3(BJ), 2 runs (132 atoms): 2,645 to 3,143 s each on 32 vCPUs (AMD EPYC).", "rev-vdW-DF2 single point in our DFT code, with a search for lower electronic states, 4 runs (127 to 156 atoms): 71 to 169 s each on 16 vCPUs (AMD EPYC, AMD EPYC 9755).", "RPBE single point in our DFT code, with a search for lower electronic states, 4 runs (127 to 156 atoms): 51 to 153 s each on 16 vCPUs (AMD EPYC, AMD EPYC 9755).", "HSE06-D3(BJ) single point in our DFT code, with a search for lower electronic states, 4 runs (127 to 156 atoms): 23 to 28 s each on one H100.", "ωB97M-V single point in our DFT code, with a search for lower electronic states, 4 runs (127 to 156 atoms): 56 to 74 s each on one H100.", "search for a molecule's low forms with the learned potential OrbMol-v2, 3 runs (5 to 29 atoms): 16 to 88 s each on 8 vCPUs (AMD EPYC, Intel Xeon).", "r²SCAN+rVV10 relaxation of a molecule in our DFT code, with the learned potential OrbMol-v2 choosing the steps, 3 runs (5 to 29 atoms): 21 to 119 s each on 16 vCPUs (AMD EPYC, Intel Xeon).", "r²SCAN+rVV10 single point of a molecule in our DFT code, with a search for lower electronic states, 2 runs (5 to 24 atoms): 57 to 62 s each on 8 vCPUs (AMD EPYC).", "rev-vdW-DF2 single point of a molecule in our DFT code, with a search for lower electronic states, 2 runs (5 to 24 atoms): 22 to 32 s each on 8 vCPUs (AMD EPYC).", "RPBE single point of a molecule in our DFT code, with a search for lower electronic states, 2 runs (5 to 24 atoms): 11 to 18 s each on 8 vCPUs (AMD EPYC).", "HSE06-D3(BJ) single point of a molecule in our DFT code, with a search for lower electronic states, 3 runs (5 to 29 atoms): 11 to 15 s each on one H200.", "ωB97M-V single point of a molecule in our DFT code, with a search for lower electronic states, 2 runs (24 to 29 atoms): 26 to 27 s each on one H200.", "r²SCAN+rVV10 single point of a molecule in our DFT code, with a search for lower electronic states (29 atoms): 94 s on 16 vCPUs (AMD EPYC).", "rev-vdW-DF2 single point of a molecule in our DFT code, with a search for lower electronic states (29 atoms): 30 s on 16 vCPUs (AMD EPYC).", "RPBE single point of a molecule in our DFT code, with a search for lower electronic states (29 atoms): 33 s on 16 vCPUs (Intel Xeon).", "ωB97M-V single point of a molecule in our DFT code, with a search for lower electronic states (5 atoms): 17 s on one H100."]}